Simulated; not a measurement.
{"property": "migration barrier, by several methods", "host": "ZnS", "host_structure": "zinc-blende", "defect": "interstitial He", "charge": 0, "unpaired_electrons": 0, "definition": "The highest point of the lowest path that was found on which the guest can travel without end in at least one direction, counted from the defect's lowest form (a form is a relaxed local minimum), at a fixed charge and spin. As for diffusion in equilibrium, the path needn't pass through that form, though a guest that starts there has to get out of it first. The guest may take a host atom's site while that atom stays beside it (within 3.3 Å for the lowest form, unless the path has a lower one, and about 4.7 Å on the way, or 0.3 Å more in the larger cell). It leaves out the energy to form the defect, and any trapping at others. That path is r²SCAN's, for travel in all three dimensions. Only this charge was tried. It needn't be the stable one at a given Fermi level.", "in_every_method": "The structures are r²SCAN's, in fixed supercells on the host's r²SCAN lattice, and the other methods' values are at those. A method shares the doubts of those that it builds on. There is no zero-point, thermal or spin–orbit term, and the two functionals have no added dispersion term. The values are for supercells with no spin polarisation, and a state with opposite moments on two parts of the defect can be lower.", "check_against_measurements": "Only the two functionals were set against measurements of anything like this defect. The search can miss a lower form or path, which no later method would mend, and a measured barrier can include trapping or be along a harder direction.", "methods": [{"method": "r²SCAN", "program": "dft", "how": "Plane-wave PAW DFT, on the host's r²SCAN lattice, with the supercell fixed and all atoms free. Forms were relaxed from many starts and joined by climbing-image elastic bands, in r²SCAN at 420 eV, in 64 sites with 2×2×2 k-points. The search then went on from its low forms and hops in 216 sites with one mean-value k-point. In all it took 40 relaxations and 10 bands in r²SCAN. r²SCAN's barrier is from single points on the deciding structures, at 520 eV with 2×2×2 k-points. Those runs were made earlier, and aren't among the times below.", "known_error": "It missed 10 loosely measured barriers of interstitials, most in nitrides, by 0.43 eV on average (at worst 1.15 too low).", "barrier_eV": 0.71}, {"method": "HSE06", "program": "dft", "how": "r²SCAN's value, plus the change from r²SCAN to HSE06 in self-consistent single points, in 64 sites at 520 eV with 2×2×2 k-points.", "known_error": "With its own structures it did about as well as r²SCAN on those.", "barrier_eV": 0.69}, {"method": "RPA+ on r²SCAN's orbitals", "program": "dft", "how": "r²SCAN's value, plus the change from r²SCAN to exact exchange with random-phase correlation and a local short-range correction, evaluated once on r²SCAN's orbitals. That is for the whole cell of 64 sites at 500 eV, without the cores' correlation, at the one k-point (½, ½, 0).", "known_error": "It wasn't checked on this sort of defect, and was no nearer than r²SCAN to other guests' measured barriers. Another k-point moved its change by up to 0.24 eV in a test with a small gap, and by 0.03 or less in four others.", "barrier_eV": 0.71, "each_run_with_its_scf": ["13.9 minutes on 32 vCPUs, with 18 GiB", "12.1 minutes on 32 vCPUs, with 18 GiB"]}, {"method": "RPA+ on HSE06's orbitals", "program": "dft", "how": "HSE06's value, plus the change from HSE06 to exact exchange with random-phase correlation and a local short-range correction, evaluated once on HSE06's orbitals. That is for the whole cell of 64 sites at 500 eV, without the cores' correlation, at the one k-point (½, ½, 0).", "known_error": "It wasn't checked on this sort of defect, and was no nearer than r²SCAN to other guests' measured barriers. Other k-points moved its change by up to 0.05 eV in five hops in Si and Ge.", "barrier_eV": 0.72, "each_run_with_its_scf": ["18.2 minutes on 32 vCPUs, with 23 GiB", "19.9 minutes on 32 vCPUs, with 23 GiB"]}, {"method": "CCSD(T) embedded in RPA+", "program": "dft", "how": "The value in RPA+ on HSE06's orbitals, plus the change when coupled cluster with singles, doubles and perturbative triples replaces it for 66 electrons on and around 1 He, 4 Zn and 3 S, in the same cell and at the same k-point. It keeps about 8 to 11 virtual natural orbitals for each occupied one, with an MP2 correction for more. The rest of the crystal stays in RPA+.", "known_error": "It wasn't checked on this sort of defect, and was no nearer than r²SCAN to other guests' measured barriers. A larger region or more virtual orbitals moved it by up to 0.03 eV in five simple closed-shell hops.", "barrier_eV": 0.72, "each_run_with_its_scf_and_rpa": ["53.9 minutes on 32 vCPUs, with 42 GiB", "53.2 minutes on 32 vCPUs, with 42 GiB"]}], "warnings_in_those_runs": {"correlation_precision": "With these settings, the correlated method runs partly below double precision."}, "structures": {"about": "r²SCAN's places in the smaller cell, in Å, of the atoms near the change, at the minimum and then at the saddle, where like atoms are paired by nearness. The saddle needn't lie beside the minimum, so the arrows needn't show a single hop, and an atom's periodic image may be nearer to the guest than the place that is shown. A star marks CCSD(T)'s region.", "unit_cell_ang": [[5.389, 0.0, 0.0], [0.0, 5.389, 0.0], [0.0, 0.0, 5.389]], "supercell_ang": [[0.0, -10.778, 0.0], [-10.778, 0.0, 0.0], [0.0, 0.0, -10.778]], "atoms": ["He* 0.00 0.00 0.00 → -0.75 0.75 0.75", "Zn* 1.38 1.38 1.38 → 1.40 1.39 1.39", "Zn* -1.38 -1.38 1.38 → -1.39 -1.40 1.39", "Zn* -1.38 1.38 -1.38 → -1.39 1.39 -1.39", "S* 0.00 0.00 2.71 → 0.07 -0.07 2.78", "S* 0.00 2.71 0.00 → 0.07 2.78 -0.06", "S* -2.71 0.00 0.00 → -2.78 -0.07 -0.06", "Zn* 1.38 -1.38 -1.38 → 1.34 -1.34 -1.33", "S 0.00 0.00 -2.71 → -0.01 0.01 -2.69", "S 0.00 -2.71 0.00 → -0.01 -2.69 0.01", "S 2.71 0.00 0.00 → 2.69 0.01 0.01", "S -2.69 2.69 2.69 → -2.65 2.65 2.65"]}, "run_times": ["r²SCAN single point, in the DFT code, 2 runs (65 atoms): 14 to 20 s each on 16 vCPUs (AMD EPYC).", "HSE06 single point, in the DFT code, 2 runs (65 atoms): 206 to 207 s each on 16 vCPUs (AMD EPYC).", "RPA+ single point on r²SCAN's orbitals, in the DFT code, 2 runs (65 atoms): 726 to 835 s each on 32 vCPUs (AMD EPYC).", "RPA+ single point on HSE06's orbitals, in the DFT code, 2 runs (65 atoms): 1,092 to 1,197 s each on 32 vCPUs (AMD EPYC).", "CCSD(T) within RPA+ single point on HSE06's orbitals, in the DFT code, 2 runs (65 atoms): 3,191 to 3,236 s each on 32 vCPUs (AMD EPYC)."]}